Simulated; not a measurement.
{"formula": "ZrSiSe", "space_group": "P4/nmm", "property": "Bader charges", "method": {"name": "r²SCAN, with Bader's analysis of the density", "program": "our DFT code", "known_error": "In our tests on over 100 crystals, our DFT code's and VASP's mean charges of an element differed by 0.01 e in the median, and by about 0.3 e at most, in perchlorates, where our DFT code's match a calculation with all the electrons."}, "notes": ["A Bader charge is not an oxidation state: in a salt it's usually smaller, and in an alloy it also counts how the atoms share the space.", "Our own script averages the atoms' charges, and gives any maximum of the density on a bond between two like atoms of a non-metal or metalloid to those atoms.", "Electrons between the atoms, as in an electride, count as an atom's unless the density has a maximum there."], "values": {"mean_charges_e": {"Zr": 1.71, "Si": -0.63, "Se": -1.09}, "mean_basin_volumes_Å3": {"Zr": 13.6, "Si": 18.0, "Se": 25.1}}, "structure": {"origin_choice": 2, "cell": {"a": 3.595, "c": 8.783}, "sites": [["Zr", "2c", 0.25, 0.25, 0.2459], ["Si", "2a", 0.75, 0.25, 0], ["Se", "2c", 0.25, 0.25, 0.6328]], "relaxed_in": "r²SCAN", "starting_structure": "a measured one from the Crystallography Open Database"}, "ground_state": {"method": "r²SCAN", "program": "our DFT code", "energy_above_hull_meV_per_atom": 0, "magnetic_order": "none"}, "run_times": {"this_property": ["Our DFT code, r²SCAN single point with Bader charges (6 atoms, 768 k-points): 14 s on 4 vCPUs (Intel Xeon)."]}}